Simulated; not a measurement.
{"reaction": "[LiEt]2 → 2 LiEt", "what": "Splitting the dimer of ethyllithium, in the gas", "ligands": {"Et": "ethyl"}, "about": "Each species is calculated as one uncharged molecule in vacuum, in its lowest form found, whatever its form in a real solid, liquid or vapour. Molecules are chosen to fill series, and some have never been made.", "series": ["Splitting the dimer of MEt, in the gas", "Splitting the dimer of LiZ, in the gas"], "method": {"program": "The DFT code, in Gaussian basis sets, with all electrons and scalar relativity (X2C).", "structures": "Shapes, conformers and spins were searched with the learned potential OrbMol-v2. The lowest few of each spin were then relaxed in PBE0-D3(BJ), which also gave the harmonic vibrations. That used x2c-TZVPPall on C and H, and the energies' basis on other atoms.", "energies": "Single points on those structures, each with a search for lower electronic states, in x2c-TZVPPall (quadruple zeta from K on) with added diffuse functions, and with no counterpoise correction. Open shells are unrestricted, and so is a singlet where that lowers it. Each species has the spin that is lowest in ωB97M-V, which is the main method. ωB97M(2) is a double hybrid.", "CCSD(T)": "On restricted Hartree–Fock orbitals, in x2c-TZVPPall, plus MP2's change on going to x2c-QZVPPall with added diffuse functions. Hf to Hg instead have cc-pwCVTZ-PP and cc-pwCVQZ-PP, with core potentials. The valence is correlated, with any shells just under it, and the rest is frozen. It isn't extrapolated to a complete basis.", "thermal_terms": "An ideal gas at 1 bar, of rigid rotors with PBE0-D3(BJ)'s unscaled harmonic vibrations. The entropy of modes under about 100 cm⁻¹ is damped by Grimme's formula. Only one conformer counts, so entropies and free energies of floppy molecules are rough. All the methods share these terms, and the spin–orbit shift.", "charges_and_bond_orders": "Intrinsic charges and spin populations come from the DFT code's own form of intrinsic atomic orbitals, and bond orders are Wiberg–Mayer indices in similar orbitals.", "spin_orbit_coupling": "Only degenerate radicals' first-order lowering is counted, from their PBE0 orbitals, or for a free atom from the DFT code's built-in PBE atom."}, "check_against_measurements": "On 20 measured enthalpies of splitting dimers (halides of Li, Na, K, Al, Ga, In, Sn and Fe, and Al2Me6), ωB97M-V is off by a mean of 5 kJ/mol (3.1%), and passes the marks that were set beforehand. Its changes between like molecules are 14% off, and 28 of the 28 clear ones have the right sign. The other methods' mean errors are PBE0-D3(BJ) 3.7%, r²SCAN-D4 3.7%, ωB97M(2) 2.9%, CCSD(T) 1.5% on 12. CCSD(T)'s leaves out 2 cases with a free Cu atom or opposed spins, withheld by a rule made after this check showed that such values can be far off.", "check_of_the_search": "Of 139 random reactions that were searched again, with 2.5 times the effort and other random starts, 0 of 263 species and 2 of 32 saddles came out over 4 kJ/mol lower. The largest fall in a barrier was 41 kJ/mol (13%). The reaction enthalpies moved by a mean of 0.1 kJ/mol (0.04%). That leaves out 1 whose repeat hadn't ended.", "products_less_reactants": {"enthalpy_at_298_K_kJ_per_mol": {"ωB97M-V": 186.5, "PBE0-D3(BJ)": 201.6, "r²SCAN-D4": 194.7, "ωB97M(2)": 187.7, "CCSD(T)": 193.2}, "agreement": "The 5 values agree on its sign. They span 15 kJ/mol, or 8% of ωB97M-V's.", "its_parts_kJ_per_mol": {"ωB97M-V electronic energy": 192.8, "spin–orbit shift": 0.0, "PBE0-D3(BJ) zero-point energy": -7.1, "heating to 298 K": 0.8}, "PBE0-D3(BJ)_entropy_at_298_K_J_per_mol_K": 163, "ωB97M-V_Gibbs_energy_at_1_bar_kJ_per_mol": {"298 K": 138, "500 K": 103, "700 K": 68}, "D3(BJ)_dispersion's_part_of_PBE0's_value_kJ_per_mol": 10.3}, "ceilings_on_the_rate": {"method": "A rough ceiling, as no path was searched: the equilibrium constant, times the rate at which the two products would rejoin if every collision of hard spheres 5 Å across did so, and at most kT/h. A barrier to rejoining, a change of spin or the need to line up makes the real rate lower, perhaps by powers of ten. It's the forward rate alone, in the high-pressure limit, so a small molecule at a reactor's pressure can be far slower, and a surface far faster. The rates aren't checked against measurements, and an error of 10 kJ/mol changes one 8-fold at 300 °C. The methods share their entropies, whose error can be tenfold too, and isn't in the spread.", "200 °C": {"log10_of_the_rate_per_s": {"ωB97M-V": -2.2, "PBE0-D3(BJ)": -3.9, "r²SCAN-D4": -3.1, "ωB97M(2)": -2.3, "CCSD(T)": -3.0}, "spread_across_methods_in_powers_of_ten": 1.7, "in_ωB97M-V": {"set_by": "the products' parting", "ΔH_kJ_per_mol": 184, "log10_of_the_prefactor_of_exp(−ΔH/RT)_per_s": 18.1}}, "300 °C": {"log10_of_the_rate_per_s": {"ωB97M-V": 1.4, "PBE0-D3(BJ)": 0.0, "r²SCAN-D4": 0.6, "ωB97M(2)": 1.3, "CCSD(T)": 0.8}, "spread_across_methods_in_powers_of_ten": 1.4, "in_ωB97M-V": {"set_by": "the products' parting", "ΔH_kJ_per_mol": 183, "log10_of_the_prefactor_of_exp(−ΔH/RT)_per_s": 18.1}}, "400 °C": {"log10_of_the_rate_per_s": {"ωB97M-V": 3.9, "PBE0-D3(BJ)": 2.7, "r²SCAN-D4": 3.3, "ωB97M(2)": 3.8, "CCSD(T)": 3.4}, "spread_across_methods_in_powers_of_ten": 1.2, "in_ωB97M-V": {"set_by": "the products' parting", "ΔH_kJ_per_mol": 181, "log10_of_the_prefactor_of_exp(−ΔH/RT)_per_s": 18.0}}}, "species": [{"species": "[LiEt]2", "name": "ethyllithium dimer", "formula": "C4H10Li2", "spin": "singlet", "starts_relaxed": {"by the learned potential": 40, "by DFT, until clearly higher": 2}, "in_PBE0-D3(BJ)": {"bonds_to_the_centre": [{"ligand": "Et", "count": 2, "binds": "bridging", "distances_Å": {"Li–C": [2.095, 2.112]}, "sum_of_those_bonds'_orders": 0.33, "ligand's_intrinsic_charge_e": -0.82}], "angles_degrees": {"C–Li–C": [118]}, "distance_between_the_centres_Å": 2.167, "bond_order_between_the_centres": 0.02, "centre's_charge_e": {"intrinsic": 0.82, "Bader": 0.88}, "dipole_moment_D": 0.02, "highest_filled_level_eV": -4.98, "orbital_gap_eV": 4.63, "zero_point_energy_kJ_per_mol": 335.3, "entropy_at_298_K_J_per_mol_K": 382, "strongest_harmonic_infrared_bands_[cm⁻¹,km/mol]": [[529, 125], [571, 234], [890, 100], [2929, 159], [3030, 275]], "atoms_Å": "Li 0.000 0.000 0.000; C 2.170 0.645 2.476; C 1.821 0.163 1.058; H 1.890 1.700 2.644; H 3.230 0.598 2.751; H 1.659 0.058 3.260; H 2.422 0.756 0.354; H 2.205 -0.862 0.958; Li 0.063 0.761 2.028; C -2.115 0.057 -0.426; C -1.760 0.579 0.976; H -1.628 0.638 -1.230; H -3.179 0.073 -0.688; H -1.812 -0.995 -0.574; H -2.158 1.600 1.055; H -2.346 -0.006 1.699"}}, {"species": "LiEt", "name": "ethyllithium", "formula": "C2H5Li", "spin": "singlet", "starts_relaxed": {"by the learned potential": 16, "by DFT, until clearly higher": 3}, "in_PBE0-D3(BJ)": {"bonds_to_the_centre": [{"ligand": "Et", "count": 1, "distances_Å": {"Li–C": 1.981}, "bond_order": 0.46, "relaxed_force_constant_N_per_m": 104, "ligand's_intrinsic_charge_e": -0.75}], "centre's_charge_e": {"intrinsic": 0.75, "Bader": 0.89}, "dipole_moment_D": 5.74, "highest_filled_level_eV": -4.6, "orbital_gap_eV": 3.46, "zero_point_energy_kJ_per_mol": 164.1, "entropy_at_298_K_J_per_mol_K": 273, "strongest_harmonic_infrared_bands_[cm⁻¹,km/mol]": [[175, 104], [441, 116], [2962, 79], [2977, 116], [3060, 70]], "atoms_Å": "Li 0.000 0.000 0.000; C 0.833 0.674 -2.816; C 0.650 1.237 -1.404; H -0.104 0.273 -3.221; H 1.550 -0.154 -2.837; H 1.194 1.409 -3.551; H -0.033 2.098 -1.454; H 1.604 1.673 -1.072"}}], "notes_on_the_results": {"remarks": ["The dimer is bridged by 2 Et."]}, "run_times": ["search over shapes, conformers and spins, with the learned potential OrbMol-v2, 2 runs (8 to 16 atoms): 18 to 57 s each on 4 vCPUs (AMD EPYC).", "PBE0-D3(BJ) relaxations and vibrations, in the DFT code, 2 runs (8 to 16 atoms): 38 to 112 s each on 4 vCPUs (AMD EPYC).", "single points in four functionals, with PBE0's charges and bond orders, in the DFT code, 2 runs (8 to 16 atoms): 52 to 96 s each on 4 vCPUs (AMD EPYC).", "CCSD(T) in a triple-zeta basis, and MP2 in a quadruple-zeta one, in the DFT code (16 atoms): 43 s on 16 vCPUs (AMD EPYC).", "CCSD(T) in a triple-zeta basis, and MP2 in a quadruple-zeta one, in the DFT code (8 atoms): 11 s on 8 vCPUs (AMD EPYC)."]}